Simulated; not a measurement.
{"material": "amorphous Si₆₀La₂₄B₁₆ oxynitride with 45% N", "nominal_atomic_percent": {"B": 6.48, "La": 9.72, "N": 26.78, "O": 32.73, "Si": 24.3}, "how_its_cells_were_made": "The learned potential PET-MAD-S 1.6 cooled 6 melts of about 101 atoms (starting temperature 4000 to 4400 K) at 110 to 120 K/ps, with its pressure corrected to DFT's, to 45% of their starting temperature, and then to 300 K in a few ps. VASP, in r²SCAN+rVV10 without spin, then relaxed each glass's atoms and volume at 0 K. Springs kept the hot anions from pairing. So fast a quench leaves more disorder than a real glass has, and the composition may really crystallise or unmix.", "cell": "Number 6 of 6. One cell's values scatter about the glass's.", "atoms_in_the_cell": {"B": 7, "La": 10, "N": 27, "O": 33, "Si": 24}, "structure": {"method": "A learned potential's quench, last relaxed in r²SCAN+rVV10 by our DFT code.", "cubic_cell_side_angstrom": 10.865, "positions_angstrom": {"B": [[4.46, 3.59, 5.8], [0.02, 9.64, 5.21], [7.65, 3.05, 1.13], [4.6, 10.26, 6.53], [0.75, 2.3, 10.49], [5.31, 1.61, 7.06], [7.55, 0.99, 8.06]], "La": [[7.56, 2.2, 4.9], [1.9, 6.34, 4.47], [4.35, 7.39, 7.37], [5.26, 10.03, 9.98], [2.44, 4.13, 8.03], [4.91, 9.92, 3.33], [9.24, 4.57, 9.64], [1.11, 2.53, 4.97], [4.34, 3.33, 2.6], [0.11, 7.31, 7.62]], "N": [[8.22, 0.31, 6.85], [0.16, 2.69, 2.75], [5.44, 3.68, 4.77], [3.96, 2.36, 9.7], [0.14, 4.88, 8.13], [5.76, 8.12, 1.89], [8.9, 5.73, 6.63], [4.92, 2.99, 7.12], [7.97, 4.52, 4.37], [10.12, 10.72, 10.57], [6.19, 6.32, 5.86], [1.76, 1.89, 0.55], [8.62, 1.54, 8.89], [0.93, 8.6, 9.43], [9.51, 9.55, 4.73], [0.13, 0.17, 7.9], [10.81, 4.78, 5.21], [10.27, 2.62, 0.03], [3.66, 9.56, 5.73], [2.23, 0.14, 9.42], [4.77, 5.64, 0.8], [7.82, 1.69, 0.66], [9.87, 2.63, 6.6], [0.88, 8.53, 5.49], [2.16, 6.7, 0.31], [7.48, 5.89, 10.8], [6.17, 1.34, 8.25]], "O": [[2.63, 1.74, 3.14], [2.23, 1.83, 6.98], [2.44, 9.53, 3.48], [0.87, 10.82, 5.15], [8.65, 3.85, 1.59], [8.45, 1.02, 3.23], [6.18, 4.02, 9.53], [3.72, 7.11, 3.18], [3.15, 3.97, 5.56], [5.15, 9.69, 7.63], [6.89, 10.27, 1.52], [3.7, 8.35, 9.84], [2.49, 4.39, 10.82], [8.54, 8.41, 2.24], [9.54, 6.85, 4.06], [2.19, 4.88, 2.53], [1.0, 2.41, 9.13], [10.86, 4.94, 1.03], [2.11, 9.26, 0.94], [6.76, 9.89, 4.8], [5.95, 1.41, 2.83], [6.4, 3.63, 1.15], [5.84, 5.6, 3.12], [9.28, 7.0, 9.29], [7.38, 8.58, 10.57], [0.65, 0.11, 2.31], [2.38, 6.43, 6.77], [8.12, 8.33, 6.59], [4.09, 0.36, 0.65], [4.95, 0.71, 6.11], [0.21, 8.39, 2.7], [6.86, 7.05, 8.36], [3.94, 5.68, 9.04]], "Si": [[3.08, 1.2, 10.54], [8.07, 9.75, 5.73], [1.3, 9.53, 2.28], [2.18, 8.27, 10.49], [1.31, 1.59, 2.16], [7.76, 7.16, 9.77], [7.33, 0.86, 2.1], [7.22, 8.66, 1.38], [5.31, 2.79, 8.88], [3.47, 5.75, 10.57], [1.59, 5.26, 1.08], [1.55, 1.09, 8.2], [10.23, 3.45, 1.55], [10.17, 4.34, 6.77], [9.61, 8.35, 3.45], [6.39, 5.13, 4.62], [9.25, 5.47, 4.87], [9.66, 1.18, 7.51], [4.98, 6.69, 2.26], [7.51, 6.79, 6.81], [0.45, 10.22, 9.53], [2.13, 9.65, 5.12], [9.22, 1.23, 10.51], [6.18, 4.91, 0.09]]}}, "density": {"method": "The volume that VASP's r²SCAN+rVV10 gave after the learned potential's quench.", "known_error": "It was 4% from the measured density (root mean square) in 45 oxide glasses and dense films.", "g_per_cm3": 3.94}, "thermal_conductivity": {"method": "Calculated by the harmonic theory of Allen and Feldman, in r²SCAN+rVV10 without spin, by our plane-wave PAW DFT code. That relaxed the cell's atoms again at its volume, to 0.003 eV/Å, and found its force constants by perturbation theory, at 500 eV and Γ. They were interpolated to 4×4×4 wavevectors, with the long-ranged forces of the Born charges. A mode's diffusivity sums its couplings to the others by the heat flux, and we gave that sum's delta function a Gaussian's standard deviation of 1.5 meV, which is four spacings of the lower half of the modes. The modes have Bose–Einstein statistics, and the structure is frozen at every temperature. Anharmonicity, the long free paths of sound waves, any electrons' heat and a film's interfaces are left out.", "known_error": "It usually reads low, and it failed its check on films. For about 55 bulk oxide glasses at room temperature, it gave a median 0.8 of the measured value, and 0.65 to 1.1 for eight in ten. About a quarter of those were measured as diffusivities, which we multiplied by our own heat capacities. For 19 oxide and nitride films the median was 0.8 too, but that range was 0.5 to 1.6, and it predicted the changes between one laboratory's films no better than assuming none. In–Zn and In–Ga–Zn oxides read 0.45 to 0.75, and no oxide of Hf or Zr could be checked. Other temperatures are nearly unchecked, and the cold values can be much lower still, as Si₃N₄'s was at 100 K.", "at_300_k_w_per_m_k": 0.813, "along_x_y_and_z_at_300_k_w_per_m_k": [0.811, 0.843, 0.786], "by_temperature_w_per_m_k": {"100 K": 0.384, "150 K": 0.545, "200 K": 0.663, "250 K": 0.749, "300 K": 0.813, "400 K": 0.899, "500 K": 0.952, "600 K": 0.985}}, "dielectric_response": {"method": "Perturbation theory in r²SCAN+rVV10 by our DFT code, on a shifted 2×2×2 mesh, with the ions' part from the harmonic modes at Γ. One soft mode can dominate that part in a cell.", "known_error": "These weren't themselves checked against measurements. In 356 oxide cells both constants were a median 2% above those of a method in VASP, whose static constant erred by about 25% against measured oxides. That one was 1.6 to 1.8 times too high for five of nine films with much La or Zr, and only 0.4 to 0.6 of the four highest measured constants, those of Nb₂O₅, SrTa₂O₆, LaLuO₃ and a bismuth borate.", "electronic_dielectric_constant": 3.68, "static_dielectric_constant": 12.2, "mean_born_charges_e": {"B": 2.08, "La": 4.04, "N": -2.39, "O": -2.06, "Si": 3.22}}, "run_times": ["r²SCAN+rVV10 relaxation, perturbation theory with a field and Allen–Feldman sums in our DFT code (101 atoms): 472 s on 16 vCPUs (AMD EPYC)."]}